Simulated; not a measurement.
{"formula": "RaCeCuS3", "space_group": "Cmcm", "property": "Bader charges", "method": {"name": "r²SCAN+rVV10, with Bader's analysis of the density", "program": "our DFT code", "known_error": "In our tests on over 100 crystals, our DFT code's and VASP's mean charges of an element differed by 0.01 e in the median, and by about 0.3 e at most, in perchlorates, where our DFT code's match a calculation with all the electrons."}, "notes": ["A Bader charge is not an oxidation state: in a salt it's usually smaller, and in an alloy it also counts how the atoms share the space.", "Our own script averages the atoms' charges, and gives any maximum of the density on a bond between two like atoms of a non-metal or metalloid to those atoms.", "The values leave out spin–orbit coupling.", "The remaining notes are on the crystal's structure and ground state.", "Nearly all the compounds of Ra from which the hull is built are copies of like elements' compounds, so a missing competing phase is likelier than usual.", "r²SCAN leaves the 4f electron of trivalent Ce at the Fermi level, which can make an insulator a metal. A partly filled 4f shell has several states in r²SCAN, and a calculation can end in one that is up to 0.1 eV per atom above the lowest.", "Beside the open 4f shell of trivalent Ce, Eu or Yb, the gap in r²SCAN+rVV10 usually opens at the 4f levels, and was 4 to 8 times too narrow in our tests on five oxides.", "r²SCAN+rVV10 can choose the wrong magnetic order, or give one to a crystal that really has none."], "caution": "The crystal's structure or ground state is in some doubt; see the notes after the results.", "values": {"mean_charges_e": {"Ra": 1.52, "Ce": 1.83, "Cu": 0.4, "S": -1.25}, "mean_basin_volumes_Å3": {"Ra": 30.0, "Ce": 19.6, "Cu": 14.0, "S": 29.1}}, "structure": {"cell": {"a": 4.143, "b": 13.718, "c": 10.631}, "sites": [["Ra", "4c", 0, 0.2581, 0.25], ["Ce", "4a", 0, 0, 0], ["Cu", "4c", 0, 0.5351, 0.25], ["S", "4c", 0, 0.939, 0.25], ["S", "8f", 0, 0.3671, 0.5702]], "relaxed_in": "r²SCAN+rVV10", "starting_structure": "a guess, made by putting other elements into another crystal's structure, with its cell estimated from like compounds, by learned potentials and a fit to DFT's volumes"}, "ground_state": {"method": "r²SCAN+rVV10", "program": "our DFT code", "energy_above_hull_meV_per_atom": 0, "magnetic_order": "antiferromagnetic", "kind_of_order_is_decided_in_this_method": false}, "notes_on_the_results": {"notes": ["The remaining notes are on the crystal's structure and ground state.", "The magnetic order is undecided, since the lowest states are too close to rank with confidence.", "The gap depends on the order: in r²SCAN+rVV10 and on the same k-points, another state, with a net moment of 1.0 μB per formula unit, has a gap that is 0.08 eV narrower.", "The ground state's band edges weren't searched for again with spin–orbit coupling, so its gap with that may be too wide."]}, "run_times": {"this_property": ["Our DFT code, r²SCAN+rVV10 single point with Bader charges (24 atoms, 72 k-points, spin-polarised): 3.8 min on 16 vCPUs (Intel Xeon)."]}}